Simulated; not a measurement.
{"formula": "Mg2Ni3Ge2", "space_group": "R3m", "property": "relaxed structure and formation energy", "method": {"name": "r²SCAN", "program": "dft", "known_error": "On alloys and other crystals with few anions or none in our tests, it missed measured formation enthalpies by 0.05 eV per atom and volumes by 1.5% on average. Its competing phases and elements may have used any of our builds. Put on one zero, their energies agreed within 0.13 meV per atom in nine of ten, but about one magnetic run in fifty ended in another state."}, "notes": ["A learned potential took the relaxation's first steps, and DFT finished it. No distortion of lower symmetry was looked for, except any that an order of spins or orbitals brings, so the crystal may be unstable against one.", "The hull is built from a list of measured and predicted phases of these elements, in the same method. Most of those were relaxed by a learned potential and then loosely by DFT, which in a few left the potential's cell as it was.", "In our tests the cohesive energies of 22 transition metals missed by 0.4 eV per atom on average, and a compound carries its elements' errors in proportion.", "The states at the Fermi level are averaged over about 0.1 eV.", "A label such as Mg1 counts that element's sites, in the structure's order.", "The formation energy is relative to hcp Mg, ferromagnetic fcc Ni and diamond Ge."], "structure": {"cell": {"a": 4.111, "c": 19.882}, "sites": [["Mg", "3a", 0, 0, 0], ["Mg", "3a", 0, 0, 0.4818], ["Ni", "3a", 0, 0, 0.1244], ["Ni", "3a", 0, 0, 0.6111], ["Ni", "3a", 0, 0, 0.8699], ["Ge", "3a", 0, 0, 0.2448], ["Ge", "3a", 0, 0, 0.7421]], "relaxed_in": "r²SCAN", "before_relaxation": {"source": "a calculated one from the Open Quantum Materials Database", "space_group": "R3m", "cell": {"a": 4.156, "c": 20.134}, "sites": [["Mg", "3a", 0, 0, 0], ["Mg", "3a", 0, 0, 0.4839], ["Ni", "3a", 0, 0, 0.1242], ["Ni", "3a", 0, 0, 0.6132], ["Ni", "3a", 0, 0, 0.8701], ["Ge", "3a", 0, 0, 0.2454], ["Ge", "3a", 0, 0, 0.7423]]}}, "values": {"formation_energy_eV_per_atom": -0.297, "energy_above_hull_meV_per_atom": 63, "cohesive_energy_eV_per_atom": 3.89, "band_gap_eV": 0.0, "states_at_fermi_level_per_eV_per_atom": 0.5, "unenhanced_sommerfeld_coefficient_mJ_per_K2_per_mol_of_atoms": 1.18, "density_g_per_cm3": 6.33, "volume_Å3_per_atom": 13.86, "magnetic_order": "none", "dimensions_of_bonding": 3, "is_polar": true, "nearest_neighbours_Å": {"Ni–Ge": 2.39, "Mg–Ni": 2.42}, "neighbours": {"Mg1": "5 Ni (1 at 2.47, 1 at 2.59 and 3 at 2.62 Å) and 6 Ge (3 at 2.81 and 3 at 2.96 Å)", "Mg2": "7 Ni (3 at 2.42, 1 at 2.57 and 3 at 2.61 Å) and 3 Ge at 2.78 Å [3 more Ge at 3.05 Å]", "Ni1 and Ni2": "4 Ge at 2.39 to 2.60 Å, 4 Mg at 2.42 to 2.62 Å and 3 Ni at 2.80 to 2.84 Å", "Ni3": "4 Ge (3 at 2.51 and 1 at 2.54 Å), 4 Mg (1 at 2.59 and 3 at 2.61 Å) and 6 Ni (3 at 2.80 and 3 at 2.84 Å)", "Ge1": "7 Ni (1 at 2.39, 3 at 2.46 and 3 at 2.51 Å) and 3 Mg at 2.96 Å [3 more Mg at 3.05 Å]", "Ge2": "5 Ni (1 at 2.54, 3 at 2.57 and 1 at 2.60 Å) and 6 Mg (3 at 2.78 and 3 at 2.81 Å)"}, "shortest_distances_of_other_pairs_Å": {"Mg–Mg": 3.79}, "lowest_mixture_of_other_formulas": [{"formula": "MgNiGe", "space_group": "Pnma", "share_of_atoms": 0.545, "formation_energy_eV_per_atom": -0.363, "structure_is_from": "the Materials Project"}, {"formula": "Mg6Ni16Ge7", "space_group": "Fm-3m", "share_of_atoms": 0.377, "formation_energy_eV_per_atom": -0.357, "structure_is_from": "the Materials Project"}, {"formula": "Mg2Ni3Ge", "space_group": "R-3m", "share_of_atoms": 0.078, "formation_energy_eV_per_atom": -0.355, "structure_is_by_analogy": true}], "energy_above_that_mixture_meV_per_atom": 63}, "notes_on_the_results": {"notes": ["Another structure of this formula, one built by analogy with a form of Ca₂Ni₃Ge₂, in space group Pmma, lies 27 meV per atom below the crystal. That structure has a formation energy of −0.324 eV per atom and 14.8 Å³ per atom, and is listed with 14 atoms in its primitive cell. On its own mesh of k-points, that structure's gap is zero in r²SCAN.", "No lower state came from starting with parallel or opposed spins."]}, "run_times": {"relaxation_and_ground_state": ["The learned potential PET-OMat, first guess at the structure, which DFT may not use (7 atoms): 7 s on 4 vCPUs (AMD EPYC).", "r²SCAN single point, 7 runs: from 10 s (7 atoms, 392 k-points, light settings) to 47 s (14 atoms, 196 k-points, spin-polarised, light settings) on 4 vCPUs (Intel Xeon), summing to 2.7 min.", "r²SCAN single point, 2 runs (14 atoms, 196 k-points, spin-polarised, light settings): 11 to 21 s each on 16 vCPUs (AMD EPYC).", "r²SCAN relaxation (7 atoms, 500 k-points, 5 steps): 26 s on 4 vCPUs (Intel Xeon).", "r²SCAN single point with band energies (7 atoms, 500 k-points, bands at 213 k-points): 29 s on 4 vCPUs (Intel Xeon).", "Together these used 23 vCPU-minutes."]}}